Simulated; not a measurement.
{"formula": "MoSe2", "space_group": "P6_3/mmc", "property": "the elastic constants, and the bulk, shear and Young's moduli", "method": {"name": "small strains, starting from the crystal as relaxed in PBE+D3", "program": "our DFT code", "run_in": "PBE+D3", "as_run": ["Our DFT code strained the relaxed crystal, in PBE+D3."], "by_quantity": ["bulk modulus: PBE+D3, Hill's mean"], "in_general": "The cell is strained slightly along each independent direction, its atoms are relaxed, and the elastic constants are read from the stresses, in the ground state's own method and magnetic order. The moduli are Hill's means for a dense polycrystal at 0 K. They say how a perfect crystal gives at first, and nothing of when it yields or breaks. Our DFT code, VASP or ABINIT gives the forces and stresses, and our own scripts fit the constants to them. Outside our DFT code they also relax the atoms, and they correct VASP's stress for its cutoff."}, "notes": ["Our DFT code strained the relaxed crystal, in PBE+D3."], "caution": "Some of these results are doubtful; see the notes after them.", "values": {"bulk_modulus_in_GPa": 55, "shear_modulus_in_GPa": 41, "Young's_modulus_in_GPa": 99}, "structure": {"cell": {"a": 3.277, "c": 12.73}, "sites": [["Mo", "2c", "1/3", "2/3", 0.25], ["Se", "4f", "1/3", "2/3", 0.6185]], "relaxed_in": "PBE+D3", "starting_structure": "a calculated one from the Materials Project"}, "notes_on_the_results": {"notes": ["Elastic constants in GPa (atoms relaxed under strains of about 1%, x along a and y in the plane of a and b): C₁₁ = 186, C₁₂ = 41.0, C₁₃ = 13.1, C₃₃ = 64.4, C₄₄ = 22.0.", "A polycrystal, by Hill's mean: bulk modulus 55.2 GPa, shear modulus 41.1 GPa, Young's modulus 98.9 GPa, Poisson's ratio 0.20. The crystal is so anisotropic that the mean is only a rough guide, since Reuss's and Voigt's bounds put the shear modulus between 34.5 and 47.8 GPa."]}, "run_times": {"this_calculation": ["Our DFT code, PBE+D3 relaxation in a fixed cell for the elastic constants, 3 runs (6 atoms, 676 k-points): from 7 s (1 step) to 59 s (5 steps) on 4 vCPUs, summing to 95 s.", "Our DFT code, PBE+D3 relaxation in a fixed cell for the elastic constants, 2 runs (6 atoms, 676 k-points): 55 s (4 steps) and 66 s (5 steps) on 16 vCPUs (Intel Xeon).", "Our DFT code, PBE+D3 single point for the elastic constants (6 atoms, 676 k-points): 3 s on 4 vCPUs (AMD EPYC).", "Together these used 39 vCPU-minutes."]}}